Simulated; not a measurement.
{"formula": "BiCd2HfO6", "space_group": "R3", "property": "Bader charges", "method": {"name": "r²SCAN, with Bader's analysis of the density", "program": "our DFT code", "known_error": "In our tests on over 100 crystals, our DFT code's and VASP's mean charges of an element differed by 0.01 e in the median, and by about 0.3 e at most, in perchlorates, where our DFT code's match a calculation with all the electrons."}, "notes": ["A Bader charge is not an oxidation state: in a salt it's usually smaller, and in an alloy it also counts how the atoms share the space.", "Our own script averages the atoms' charges, and gives any maximum of the density on a bond between two like atoms of a non-metal or metalloid to those atoms.", "Electrons between the atoms, as in an electride, count as an atom's unless the density has a maximum there.", "The values leave out spin–orbit coupling.", "The remaining notes are on the crystal's structure and ground state.", "Without a U, r²SCAN can turn an insulating oxide or halide with moments into a metal.", "r²SCAN can give a metal moments that are too large, or that the real one lacks, and can choose the wrong order."], "caution": "The crystal's structure or ground state is in some doubt; see the notes after the results.", "values": {"mean_charges_e": {"Bi": 2.22, "Cd": 1.31, "Hf": 2.71, "O": -1.26}, "mean_basin_volumes_Å3": {"Bi": 15.2, "Cd": 15.0, "Hf": 10.2, "O": 13.5}}, "structure": {"cell": {"a": 5.664, "c": 14.729}, "sites": [["Bi", "3a", 0, 0, 0], ["Cd", "3a", 0, 0, 0.2232], ["Cd", "3a", 0, 0, 0.7232], ["Hf", "3a", 0, 0, 0.5012], ["O", "9b", 0.0057, 0.6244, 0.7676], ["O", "9b", 0.024, 0.2974, 0.5968]], "relaxed_in": "r²SCAN", "starting_structure": "a calculated one from the Alexandria database"}, "ground_state": {"method": "r²SCAN", "program": "our DFT code", "energy_above_hull_meV_per_atom": 70, "magnetic_order": "ferromagnetic", "kind_of_order_is_decided_in_this_method": false}, "notes_on_the_results": {"notes": ["The remaining notes are on the crystal's structure and ground state.", "The magnetic order is undecided, since no order with opposed spins was tried.", "By the formula's charges, its Bi has a partly filled s shell, so in the real crystal those ions may split into two valences, and have no moments. In our tests the lowest forms of BaBiO₃, SrBiO₃ and BiO₂ had two Bi sites and no moments."]}, "run_times": {"this_property": ["Our DFT code, r²SCAN single point with Bader charges (10 atoms, 9×9×9 k-mesh, spin-polarised): 84 s on 16 vCPUs (Intel Xeon)."]}}